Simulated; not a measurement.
{"formula": "CeIr3Si2", "space_group": "Imma", "property": "magnetic ground state among collinear orders", "method": {"name": "r²SCAN", "program": "dft", "known_error": "On compounds of Ce, Yb and the actinides in our tests, it told rightly whether a magnet has a net moment or is an antiferromagnet in 29 of 41, and gave moments to 30 of 43 that have no magnetic order."}, "notes": ["The moments are spins alone, and a site's is that within a sphere whose radius is about 0.4 of its atom's shortest bond.", "The values with spin–orbit coupling rest on a further run, with no atom moved and the spins started along c. All the others leave it out. A small change in Ce's spin doesn't show that the coupling matters little.", "The polarisation is averaged over about 0.1 eV.", "r²SCAN leaves the 4f electron of trivalent Ce at the Fermi level, which can make an insulator a metal. A partly filled 4f shell has several states in r²SCAN, and a calculation can end in one that is up to 0.1 eV per atom above the lowest.", "r²SCAN can give a metal moments that are too large, or that the real one lacks, and can choose the wrong order.", "The moment on Ce is the spin alone, without the orbital moment, which opposes the spin and is usually larger."], "caution": "Some of these results are doubtful; see the notes after them.", "structure": {"cell": {"a": 7.176, "b": 9.754, "c": 5.615}, "sites": [["Ce", "4e", 0, 0.25, 0.7186], ["Ir", "4c", 0.25, 0.25, 0.25], ["Ir", "8f", 0.2813, 0, 0], ["Si", "8h", 0, 0.079, 0.2]], "relaxed_in": "r²SCAN", "starting_structure": "a measured one from the Crystallography Open Database"}, "values": {"magnetic_order": "ferromagnetic", "kind_of_order_is_decided_in_this_method": false, "net_moment_μB_per_formula_unit": 0.82, "magnetisation_T": 0.097, "site_moments_μB": {"Ce": 0.85}, "spin_polarisation_at_fermi_level_percent": 66, "with_spin_orbit": {"sizes_of_spin_moments_μB": {"Ce": 0.81}, "net_spin_moment_μB_per_formula_unit": 0.79}, "without_it_on_the_same_k_points": {"sizes_of_spin_moments_μB": {"Ce": 0.85}, "net_spin_moment_μB_per_formula_unit": 0.84}, "list_of_orders": [{"order": "spins opposed in all of the Ce–Ce pairs at 3.60 Å and half at 5.46 Å", "energy_meV_per_magnetic_atom": 0.0}, {"order": "parallel spins", "energy_meV_per_magnetic_atom": 0}, {"order": "spins opposed in all of the Ce–Ce pairs at 3.60 Å and all at 5.46 Å", "energy_meV_per_magnetic_atom": 1.0}, {"order": "spins opposed in none of the Ce–Ce pairs at 3.60 Å and all at 5.46 Å", "energy_meV_per_magnetic_atom": 2.2}]}, "measured": ["The measured magnetic order of its Ce atoms is antiferromagnetic, with a ferromagnetic component below 3.1 K, down to 0.3 K, from magnetisation, on a single crystal (Shigetoh et al., arXiv:cond-mat/0703776, 2007).", "A real order can be non-collinear, or repeat over a longer distance than any of the few arrangements that are calculated."], "ground_state": {"method": "r²SCAN", "program": "dft", "energy_above_hull_meV_per_atom": 27}, "notes_on_the_results": {"notes": ["By their coarse meshes of k-points, the list's energies can be several meV off.", "Learned potentials relaxed some other structures of this formula and put them higher, and DFT didn't calculate them, so one may still be lower.", "The magnetic order is undecided, since the lowest states are too close to rank with confidence. One of them has opposed spins and no net moment, and the values are for another.", "This is the lowest state found from ten collinear starts. The list's distances and energies, per Ce, are from rougher runs with fewer k-points, on the structure to which parallel spins first relaxed. With the two compared states relaxed and with the full k-points, the best other state (spins opposed in half of the pairs at 3.60 Å and all at 5.46 Å) lies 0.8 meV per Ce higher. The list leaves out further states, from +2.3 up.", "Parallel spins gain 18.6 meV per Ce by a distortion that changes the crystal's symmetry, to which an opposed order led, and the comparison allows for that. Much of that gain may come from another filling of the f orbitals, and not from the atoms' moves."]}}